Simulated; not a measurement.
{"formula": "C8H8ClNO2", "space_group": "P2_1", "property": "refractive index and optical absorption", "method": {"name": "r²SCAN+rVV10 by independent particles, moved to HSE06's gap, without excitons, local fields, phonons or spin–orbit coupling", "program": "dft", "known_error": "In our tests on three crystals of molecules or rare-gas atoms the refractive index was 6 to 9% too high, partly because their relaxed cells are denser than the measured ones."}, "notes": ["Local fields, which are strong in a molecule or a molecular ion, would lower the index most along its bonds, and can halve the birefringence, though they hardly changed a carbonate's.", "The onsets rest on HSE06's gap, which is too narrow in such crystals, and leave out excitons, which lower a real edge and so take back much of that error, or reverse it. In our two tests, that gap lay 0.3 and 0.4 eV above the measured edge of absorption.", "The remaining notes are on the crystal's structure and ground state.", "In a crystal of molecules, the gap in r²SCAN+rVV10 was typically 35 to 45% narrower than by G₀W₀ in our tests."], "values": {"refractive_index_at_long_wavelengths": 1.79, "electronic_permittivity": 3.22, "refractive_index_at_589_nm": 1.86, "refractive_index_at_589_nm_by_polarisation": {"at 18° from a": 1.59, "along b": 1.94, "at 11° from c": 2.02}, "birefringence_at_long_wavelengths": 0.372, "birefringence_at_589_nm": 0.427, "abbe_number": 15, "onset_of_direct_absorption_at_1_per_μm_eV": 3.59, "onset_above_band_gap_eV": 0.19, "onset_of_direct_absorption_at_10_per_μm_eV": 3.6, "direct_absorption_at_589_nm_per_μm": 0, "efficiency_of_an_ideal_solar_cell_0.5_μm_thick_by_direct_absorption_percent": 0.8}, "structure": {"cell": {"a": 3.75, "b": 9.001, "c": 11.632, "beta": 96.7}, "sites": [["C", "2a", 0.006, 0, 0.2068], ["C", "2a", 0.0466, 0.9204, 0.3105], ["C", "2a", 0.1046, 0.9363, 0.1078], ["C", "2a", 0.1748, 0.7772, 0.3135], ["C", "2a", 0.2483, 0.7917, 0.1078], ["C", "2a", 0.2761, 0.7103, 0.2131], ["C", "2a", 0.4131, 0.5582, 0.2184], ["C", "2a", 0.4842, 0.8413, 0.6696], ["H", "2a", 0.0658, 0.997, 0.027], ["H", "2a", 0.1061, 0.611, 0.7964], ["H", "2a", 0.2014, 0.7151, 0.3936], ["H", "2a", 0.1946, 0.8404, 0.6711], ["H", "2a", 0.383, 0.8105, 0.945], ["H", "2a", 0.3868, 0.2722, 0.2605], ["H", "2a", 0.4908, 0.6424, 0.0128], ["H", "2a", 0.4487, 0.3022, 0.4136], ["O", "2a", 0.3827, 0.4908, 0.3195], ["O", "2a", 0.4567, -0.0054, 0.8603], ["N", "2a", 0.3398, 0.7354, 0.0067], ["Cl", "2a", 0.0705, 0.5027, 0.5639]], "relaxed_in": "r²SCAN+rVV10", "starting_structure": "a measured one from the Crystallography Open Database"}, "ground_state": {"method": "r²SCAN+rVV10", "program": "dft", "energy_above_hull_meV_per_atom": 255, "magnetic_order": "none"}, "notes_on_the_results": {"notes": ["Every transition is moved up by 0.77 eV, which makes the least direct gap 3.59 eV, as in HSE06. The band gap in HSE06 is 3.40 eV, and without phonons nothing is absorbed between the two.", "The transition across r²SCAN+rVV10's least direct gap, at Γ, is weak: its Kane energy 2|p|²/m is 0.17 eV, as a mean over polarisations. The first transition at that point whose mean Kane energy is 1 eV or more lies 1.23 eV higher. But absorption is strong just above that gap, so the transition across the least direct gap doesn't describe the edge.", "The polarisations' onsets lie close together: their spread, from where one reaches 1 per μm to where all do, is 0.03 eV.", "Up to 11 eV, the mean ε₂, smoothed by 0.1 eV, has 6 peaks, of which the lowest in energy and the most prominent are 3.8 at 3.7 eV, 3.5 at 4.9 eV, 3.6 at 5.3 eV and 3.2 at 6.6 eV.", "The remaining notes are on the crystal's structure and ground state.", "Its volume ends 9% smaller than in the measured structure from which it began. The calculation leaves out thermal and zero-point expansion."]}, "run_times": {"this_property": ["HSE06 single point with band energies (40 atoms, 24 k-points, bands at 6 k-points): 35 s on 16 vCPUs (AMD EPYC).", "r²SCAN+rVV10 single point with independent-particle optics (40 atoms, 48 k-points, 160 bands, k·p interpolation between the k-points): 32 s on 16 vCPUs (AMD EPYC).", "r²SCAN+rVV10 single point with independent-particle optics (40 atoms, 48 k-points, 1 k-point for the optics, 56 empty bands): 27 s on 16 vCPUs (AMD EPYC).", "Together these used 25 vCPU-minutes."]}}